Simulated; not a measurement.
{"formula": "HfZrPt2Sn2", "space_group": "Pm", "property": "spin–orbit splittings at the band edges", "method": {"name": "r²SCAN with spin–orbit coupling", "program": "dft", "known_error": "In our tests on 11 semiconductors with no atom heavier than tellurium, r²SCAN's split-off energies were typically 5% under the measured ones (in Carrier and Wei, arXiv:cond-mat/0403409), while its gaps are usually too narrow, and its spin splittings have had only one test against measurement (Sakano et al., arXiv:1205.3005)."}, "notes": ["The bands, and so the gap, were made self-consistent with spin–orbit coupling, with no atom moved.", "Coordinates of k are in the reciprocal axes of the conventional cell.", "The remaining notes are on the crystal's structure and ground state.", "In an intermetallic compound, boride, carbide or silicide of a transition metal, the gap in r²SCAN can be too wide as well as too narrow.", "With spin–orbit coupling a gap in r²SCAN is usually too narrow, so it needn't be nearer the real one than the gap without."], "caution": "The crystal's structure or ground state is in some doubt; see the notes after the results.", "values": {"r²SCAN_gap_without_the_coupling_eV": 1.08, "r²SCAN_gap_with_the_coupling_eV": 0.95, "valence_top_at": "near k = (0.04, 0, −0.08)", "conduction_bottom_at": "near k = (0.04, 0.5, −0.5)", "valence_spin_splitting_meV": 11, "conduction_spin_splitting_meV": 8, "conduction_spin_splitting_coefficient_α_eV_Å": 0.15}, "structure": {"cell": {"a": 8.996, "b": 4.498, "c": 13.496, "beta": 109.47}, "sites": [["Hf", "1a", 0, 0, 0], ["Hf", "1a", 0.2499, 0, 0.5004], ["Hf", "1a", 0.4998, 0, 0.0001], ["Hf", "1b", 0.1252, 0.5, 0.7504], ["Zr", "1a", 0.7502, 0, 0.5005], ["Zr", "1b", 0.3748, 0.5, 0.2502], ["Zr", "1b", 0.6251, 0.5, 0.7505], ["Zr", "1b", 0.875, 0.5, 0.2501], ["Pt", "1a", 0.1877, 0, 0.8752], ["Pt", "1a", 0.4363, 0, 0.376], ["Pt", "1a", 0.688, 0, 0.8766], ["Pt", "1a", 0.9393, 0, 0.3758], ["Pt", "1b", 0.0619, 0.5, 0.1236], ["Pt", "1b", 0.3109, 0.5, 0.6249], ["Pt", "1b", 0.5615, 0.5, 0.1238], ["Pt", "1b", 0.8146, 0.5, 0.6264], ["Sn", "1a", 0.1247, 0, 0.2496], ["Sn", "1a", 0.3747, 0, 0.7503], ["Sn", "1a", 0.6248, 0, 0.25], ["Sn", "1a", 0.8758, 0, 0.7511], ["Sn", "1b", 0.0005, 0.5, 0.5005], ["Sn", "1b", 0.2497, 0.5, 0.9995], ["Sn", "1b", 0.4999, 0.5, 0.5009], ["Sn", "1b", 0.7499, 0.5, 0.0002]], "relaxed_in": "r²SCAN", "starting_structure": "a calculated one from the Open Quantum Materials Database"}, "ground_state": {"method": "r²SCAN", "program": "dft", "energy_above_hull_meV_per_atom": 0, "magnetic_order": "none"}, "notes_on_the_results": {"notes": ["Without the coupling, the valence edge at Γ has three levels within 3.9 meV. With it, the second pair of levels there lies 1.3 meV lower than the first, and the third 556 meV lower. The closest fit to one threefold level has a split-off energy of 556 meV. That doesn't count as a value, since without the coupling another level lies 553 meV lower, and the coupling here may be strong enough to mingle the two.", "Without the coupling, the conduction edge isn't a threefold level that lies clear of the other bands, so it gets no split-off energy.", "Spins at the valence edge: the band's two branches lie 11 meV apart. The edge lies 0.042 Å⁻¹ from Γ, where time reversal makes them meet, and 1.1 meV higher than the band there. At Γ the level is fourfold, or nearly, so no one linear coefficient describes it. In the directions that were tried, a step of 0.004 Å⁻¹ parts the two levels nearest the gap as an α of up to 0.09 eV Å would, which doesn't count.", "Spins at the conduction edge: the band's two branches lie 8.4 meV apart. The edge lies 0.031 Å⁻¹ from the zone-boundary point k = (0, 0.5, 0.5), where time reversal makes them meet, and 1.1 meV lower than the band there. Near that point they part by 2αk, with a linear coefficient α of 0.15 eV Å across [1 0 2] and next to nothing along it. The two branches carry next to no spin. What they have is about 3% of a full spin, and its share on one axis, 71%, doesn't count.", "The remaining notes are on the crystal's structure and ground state.", "The ground state's band edges weren't searched for again with spin–orbit coupling, so its gap with that may be too wide."]}, "run_times": {"this_property": ["r²SCAN+SOC single point with band energies (24 atoms, 18 k-points, with a search for the band edges over many further k-points): 4.2 min on 16 vCPUs (AMD EPYC)."]}}